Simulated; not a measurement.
{"formula": "AgBSe2", "space_group": "C2/c", "property": "one free layer's structure and bands, and the energy to peel it off the crystal", "method": {"name": "r²SCAN+rVV10, with HSE06 for the gap that is marked so", "program": "dft", "known_error": "In our tests its exfoliation energies lay within the wide scatter of measurements for three crystals and 35% under the one measurement for a fourth, the gaps of 11 monolayers were on average a fifth narrower than tunnelling spectra give on a substrate (which itself narrows them), and the ionisation energies of three dichalcogenides were within 0.15 eV of the usual values on a substrate, so that with the narrow gaps their affinities came out 0.4 to 0.6 eV too large, while wide-gap BN's ionisation energy was 1.5 eV too small. Those tests were all without HSE06."}, "notes": ["Here k is in the reciprocal vectors of the layer's cell.", "The layer's values leave out spin–orbit coupling.", "The layer was relaxed with about 14 Å of vacuum between its images, keeping its symmetry, and wasn't tested for distortions or unstable vibrations.", "The space group and the ground state are the bulk crystal's, as are the sizes of the errors in the later notes, though their warnings about the method hold for the layer too.", "The remaining notes are on the crystal's structure and ground state.", "r²SCAN+rVV10 puts Cu's and Ag's filled d levels too high, so such a compound's gap is typically 0.6 to 1.1 eV too narrow, and can close."], "caution": "Some of these results are doubtful; see the notes after them.", "structure": {"free_layer": {"layer_group_in_its_standard_setting": "p112/a", "cell": {"a": 5.513, "b": 7.453, "gamma": 111.19}, "columns": ["element", "x", "y", "height_Å"], "atoms": [["Ag", 0.75, 0.0, -0.549], ["Ag", 0.25, 0.0, 0.549], ["B", 0.75, 0.5, -0.003], ["B", 0.25, 0.5, 0.003], ["Se", 0.5732, 0.6503, -1.127], ["Se", 0.9268, 0.3497, -1.127], ["Se", 0.0732, 0.6503, 1.127], ["Se", 0.4268, 0.3497, 1.127]], "relaxed_in": "r²SCAN+rVV10"}, "bulk_crystal": {"cell": {"a": 8.264, "b": 8.425, "c": 5.49, "beta": 124.55}, "sites": [["Ag", "4e", 0, 0.0447, 0.25], ["B", "4e", 0, 0.492, 0.25], ["Se", "8f", 0.16, 0.3693, 0.6454]], "relaxed_in": "r²SCAN+rVV10", "starting_structure": "a calculated one from the Alexandria database"}}, "values": {"exfoliation_energy_meV_per_Å2": null, "exfoliation_energy_without_relaxing_the_layer_meV_per_Å2": 31.2, "layer_band_gap_eV": null, "layer_spacing_in_the_crystal_Å": 4.21, "shortest_contact_between_layers_Å": 3.27}, "ground_state": {"method": "r²SCAN+rVV10", "program": "dft", "energy_above_hull_meV_per_atom": 86, "magnetic_order": "none"}, "notes_on_the_results": {"notes": ["As the free layer relaxes it breaks or forms bonds (Ag–Se goes from 3.24 to 4.02 Å), so it's no longer the crystal's layer. The state of the free layer is in doubt, since its cell was still changing at our limit on its steps. So the relaxed layer's figures are unreliable, and none is given as a value. Its structure is given as its runs left it.", "Where the edges lie is less sure than the gap, since other valleys may come close.", "In HSE06, by the DFT code, at the same positions and without spin–orbit coupling, the layer's gap is 2.49 eV, indirect by 0.63 eV. The crystal's gap in HSE06 is 1.93 eV.", "The shortest contact between the crystal's layers is Ag–Se, which may be partly a chemical bond, unlike those in the van der Waals crystals of our tests.", "The longer bonds between the layers would make the crystal count as three-dimensional if all were about 0.1 Å shorter, so calling it layered says little about how firmly the layers hold.", "The remaining notes are on the crystal's structure and ground state.", "The crystal's relaxation moved far from the starting structure.", "Another structure of this formula, one built by analogy with a form of CuBSe₂, in space group I-42d, lies 41 meV per atom below the crystal."]}, "run_times": {"this_property": ["r²SCAN+rVV10 single point, 10 runs (8 atoms): from 8 s (12 k-points, cell with vacuum) to 17 s (140 k-points) on 4 vCPUs (AMD EPYC), summing to 2.3 min.", "r²SCAN+rVV10 relaxation in a fixed cell, 12 runs (8 atoms, 20 k-points, cell with vacuum): from 6 s to 10 s (both of those: 5 steps) on 16 vCPUs (AMD EPYC), summing to 98 s.", "r²SCAN+rVV10 single point with band energies, 2 runs (8 atoms, 12 k-points, cell with vacuum): 8 s (bands at 44 k-points) and 11 s (bands at 57 k-points) on 16 vCPUs (AMD EPYC).", "r²SCAN+rVV10 single point with band energies (8 atoms, 12 k-points, bands at 15 k-points, cell with vacuum): 13 s on 4 vCPUs (AMD EPYC).", "HSE06 single point with band energies (8 atoms, 16 k-points, bands at 3 k-points, cell with vacuum): 18 s on 32 vCPUs (AMD EPYC).", "HSE06 single point with band energies (8 atoms, 100 k-points, bands at 5 k-points): 24 s on 16 vCPUs (AMD EPYC).", "Together these used 57 vCPU-minutes."]}}